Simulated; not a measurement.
{"formula": "LaCo2As2", "space_group": "P4/nmm", "property": "plasma frequency and Fermi velocity", "method": {"name": "r²SCAN", "program": "The DFT code and BoltzTraP2 26.3.1", "known_error": "In our tests on 28 metals, its plasma frequencies missed the measured ones by 13% in the median and were mostly too high, most of all in the magnets Fe and FeSn, at 1.7 and 2.6 times the measured."}, "notes": ["BoltzTraP2 interpolated the bands from 312 irreducible k-points. The sums over the Fermi surface are at 300 K, without spin–orbit coupling. The plasma frequency is Drude's, unscreened. All electrons are taken to have one mean free path λ, which isn't calculated. Correlations that make electrons heavier are left out.", "These are the figures of the magnetic order that is given, and can change much with that order.", "The remaining notes are on the crystal's structure and ground state.", "r²SCAN puts the magnetic metals Cr, Fe and Co too low in energy beside many of their compounds, so one that has been made can seem unstable, most of all where that element is among its competing phases.", "r²SCAN can give a metal moments that are too large, or that the real one lacks, and can choose the wrong order."], "caution": "The crystal's structure or ground state is in some doubt; see the notes after the results.", "structure": {"origin_choice": 2, "cell": {"a": 4.212, "c": 9.411}, "sites": [["La", "2c", 0.25, 0.25, 0.2511], ["Co", "2a", 0.75, 0.25, 0], ["Co", "2c", 0.25, 0.25, 0.6111], ["As", "2b", 0.75, 0.25, 0.5], ["As", "2c", 0.25, 0.25, 0.8705]], "relaxed_in": "r²SCAN", "starting_structure": "a calculated one from the Open Quantum Materials Database"}, "values": {"plasma_frequency_eV": 3.65, "rms_fermi_velocity_1e5_m_per_s": 4.07, "resistivity_times_mean_free_path_1e-16_ohm_m2": 16.0, "lowest_plasma_frequency_eV": 2.12, "highest_plasma_frequency_eV": 4.21, "resistivity_times_mean_free_path_along_best_axis_1e-16_ohm_m2": 12.2, "resistivity_times_mean_free_path_along_worst_axis_1e-16_ohm_m2": 42.4, "spin_polarisation_of_current_percent": 30}, "ground_state": {"method": "r²SCAN", "program": "dft", "energy_above_hull_meV_per_atom": 85, "magnetic_order": "ferromagnetic", "kind_of_order_is_decided_in_this_method": false}, "notes_on_the_results": {"notes": ["The plasma frequency is 4.21 eV in the ab plane and 2.12 along c, with a root mean square of 3.65.", "The resistivity times λ is 12.2 × 10⁻¹⁶ Ω m² in the ab plane and 42.4 along c, with a harmonic mean of 16.0.", "The mean plasma frequency is 2.94 eV for the majority spin and 2.16 eV for the minority spin, which add in squares. In these sums the two spins have 0.25 and 0.27 states per eV and atom, with root-mean-square velocities of 4.73 and 3.35 × 10⁵ m/s. With one relaxation time, the current's spin polarisation is 30%, in favour of the majority spin.", "The remaining notes are on the crystal's structure and ground state.", "Another structure of this formula, one from the Materials Project in space group I4/mmm, lies 26 meV per atom below the crystal.", "The magnetic order is undecided, since the lowest states are too close to rank with confidence."]}, "run_times": {"this_property": ["r²SCAN single point with band energies, 5 runs (10 atoms, 576 k-points, spin-polarised): from 17 s (bands at 56 k-points) to 45 s (bands at 320 k-points) on 16 vCPUs (AMD EPYC), summing to 2.5 min.", "BoltzTraP2, band interpolation and Boltzmann transport, 3 runs (10 atoms, 14 bands): from 4 s (126 irreducible k-points) to 9 s (312 irreducible k-points) on 4 vCPUs (Intel Xeon), summing to 18 s.", "Together these used 42 vCPU-minutes."]}}